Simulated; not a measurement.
{"formula": "FeScF6", "space_group": "R-3", "property": "refractive index and optical absorption", "method": {"name": "r²SCAN+U by independent particles, moved to HSE06's gap, without excitons, local fields, phonons or spin–orbit coupling", "program": "dft", "known_error": "We have no test on magnets, and in our tests on 54 other crystals with direct gaps over 1.2 eV, it missed the refractive index measured below the gap by 3% on average."}, "notes": ["In a magnet one shift for all transitions is crude, and those within an ion's own shell, which colour many such crystals, are missing.", "The onsets share the error of HSE06's gap. In our tests on 44 magnetic insulators of 3d metals, HSE06 missed the measured gap, mostly an edge of absorption, by 0.7 eV on average, and was usually too wide.", "The remaining notes are on the crystal's structure and ground state.", "In our tests on five chlorides and bromides, the gap in r²SCAN with a U was up to 1.5 eV too narrow. We have tested no fluoride, whose gap may be several eV too narrow.", "r²SCAN+U can choose the wrong magnetic order, or give one to a crystal that really has none."], "values": {"refractive_index_at_long_wavelengths": 1.5, "electronic_permittivity": 2.25, "refractive_index_at_589_nm": 1.52, "refractive_index_at_589_nm_by_polarisation": {"across c": 1.51, "along c": 1.52}, "birefringence_at_long_wavelengths": 0.004, "birefringence_at_589_nm": 0.004, "abbe_number": 48, "onset_of_direct_absorption_at_1_per_μm_eV": 5.65, "onset_above_band_gap_eV": 0.05, "onset_of_direct_absorption_at_10_per_μm_eV": 6.3, "direct_absorption_at_589_nm_per_μm": 0, "efficiency_of_an_ideal_solar_cell_0.5_μm_thick_by_direct_absorption_percent": 0.0}, "structure": {"cell": {"a": 5.321, "c": 13.725}, "sites": [["Fe", "3a", 0, 0, 0], ["Sc", "3b", 0, 0, 0.5], ["F", "18f", 0.0712, 0.3258, 0.0816]], "relaxed_in": "r²SCAN+U (U = 2.5 eV on Fe)", "starting_structure": "a calculated one from the Open Quantum Materials Database"}, "ground_state": {"method": "r²SCAN+U", "program": "dft", "energy_above_hull_meV_per_atom": 8, "magnetic_order": "antiferromagnetic"}, "notes_on_the_results": {"notes": ["Every transition is moved up by 1.37 eV, which makes the least direct gap 5.61 eV, as in HSE06. That is also its band gap.", "The transition across r²SCAN+U's least direct gap is forbidden or nearly so: its Kane energy 2|p|²/m is under 0.01 eV. No transition at that point up to 3.0 eV higher has a mean Kane energy of 1 eV.", "The polarisations' onsets lie close together: their spread, from where one reaches 1 per μm to where all do, is 0.01 eV.", "Up to 13 eV, the mean ε₂, smoothed by 0.1 eV, has 5 peaks, of which the lowest in energy and the most prominent are 2.5 at 6.6 eV, 1.3 at 7.5 eV, 4.4 at 9.4 eV and 1.7 at 11.5 eV."]}, "run_times": {"this_property": ["HSE06 single point (16 atoms, 32 k-points, spin-polarised): 19 s on 16 vCPUs (AMD EPYC).", "r²SCAN+U single point with independent-particle optics (16 atoms, 196 k-points, 138 bands, k·p interpolation between the k-points, spin-polarised): 37 s on 16 vCPUs (AMD EPYC).", "r²SCAN+U single point with independent-particle optics (16 atoms, 196 k-points, 1 k-point for the optics, 49 empty bands, spin-polarised): 15 s on 16 vCPUs (AMD EPYC).", "Together these used 19 vCPU-minutes."]}}